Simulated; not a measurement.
{"formula": "LaOsGe3", "space_group": "I4mm", "property": "orbital make-up of the electronic states", "method": {"name": "r²SCAN, with Löwdin's projections of the states", "program": "our DFT code", "known_error": "In our tests on 61 crystals, our DFT code and VASP agreed within 0.05 eV on a centre and 1 point on a share nine times in ten, but another choice of orbitals often changes a share by 10 to 60% of itself, and typically moves a centre by 0.1 eV, or by 0.3 for an early metal's d and 0.7 for a metal's p."}, "notes": ["Our DFT code projects the states on free atoms' orbitals, made orthogonal by Löwdin's method, and our own script averages over energy, so counts and shares are approximate.", "A shell's centre is the mean energy of the middle 80% of its filled states, over all its element's atoms, and its marks are the means around their 10% and 90% points. Its count includes its share of the bonds, so a formally empty shell has one too.", "Energies are from the Fermi level, and states are counted down to −12 eV, or −17 for La 5d, Ge 4s and Ge 4p. A shell may have gaps between its marks, so its centre is a mean and needn't be a level. Weight in a distant band can pull a mark far out, and the centre too.", "Densities of states are of both spins, and are converged to about 5%, except beside narrow peaks and in dips. Those at the Fermi level are averaged over about 0.1 eV, so beside a steep edge they take in its tail.", "The rest of the states lies in shells that aren't named, such as most elements' outer s, or in no orbital, as between the atoms. Most metals' empty p shells aren't projected on, so their neighbours' counts and shares take in part of that weight.", "The d shell of La is wide enough to take in part of the neighbours' states, so its weight in the filled states and at the Fermi level can be too high.", "The f shell of La is empty in the free atom, so its count is mixed in from other states, and its weight in the filled states and at the Fermi level depends much on the projection.", "These states are calculated without spin–orbit coupling, which would split Os 5d."], "structure": {"cell": {"a": 4.452, "c": 10.18}, "sites": [["La", "2a", 0, 0, 0], ["Os", "2a", 0, 0, 0.3396], ["Ge", "2a", 0, 0, 0.5723], ["Ge", "4b", 0, 0.5, 0.2389]], "relaxed_in": "r²SCAN", "starting_structure": "a calculated one from the Materials Project"}, "values": {"filled_shells": {"La 5d": {"electrons_per_atom": 2.1, "centre_eV": -2.87, "lower_mark_eV": -8.8, "upper_mark_eV": -0.6}, "La 4f": {"electrons_per_atom": 0.2, "centre_eV": -1.72, "lower_mark_eV": -5.7, "upper_mark_eV": -0.2}, "Os 5d": {"electrons_per_atom": 7.2, "centre_eV": -2.64, "lower_mark_eV": -5.3, "upper_mark_eV": -0.9}, "Ge 4s": {"electrons_per_atom": 1.4, "centre_eV": -8.61, "lower_mark_eV": -11.1, "upper_mark_eV": -3.7}, "Ge 4p": {"electrons_per_atom": 2.6, "centre_eV": -3.3, "lower_mark_eV": -7.5, "upper_mark_eV": -1.0}}, "states_at_the_fermi_level_per_eV_per_atom": 0.38, "mean_states_per_eV_per_atom_in_ranges_from_the_fermi_level": {"−1.5 to 0 eV": 0.55, "−0.3 to 0 eV": 0.37, "0 to 0.3 eV": 0.36, "0 to 1.5 eV": 0.33}, "shares_at_the_fermi_level_percent": {"Os 5d": 34, "Ge 4p": 33, "La 5d": 13, "Ge 4s": 7, "La 4f": 6, "the rest": 6}, "states_at_the_fermi_level_per_eV_per_atom_of_its_element": {"La 5d": 0.26, "La 4f": 0.11, "Os 5d": 0.65, "Ge 4s": 0.048, "Ge 4p": 0.21}}, "ground_state": {"method": "r²SCAN", "program": "our DFT code", "energy_above_hull_meV_per_atom": 0, "magnetic_order": "none"}, "notes_on_the_results": {"notes": ["Within 1.5 eV of the Fermi level the density of states, per eV and atom and averaged over about 0.1 eV, is highest (1.04) at −0.90 eV. It stays above half of that from −1.13 to −0.73 eV. Within 1.5 eV of the Fermi level it is lowest (0.26) at +0.60 eV."]}, "run_times": {"this_property": ["Our DFT code, r²SCAN single point with density of states (5 atoms, 9×9×9 k-mesh, 16×16×16 k-mesh for the density of states): 58 s on 4 vCPUs (AMD EPYC)."]}}